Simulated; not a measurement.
{"material": "Ir on GaP(110)", "family": "semiconductors under one contact", "design": {"semiconductor": "GaP", "face": "(110)", "contact": "Ir"}, "name": "Ir on GaP(110)", "semiconductor": "GaP", "semiconductor_face": "(110)", "contact": "Ir", "contact_structure": "fcc", "contact_space_group": "Fm-3m", "spin": "none, so any magnetic order is left out", "terminating_element": null, "segregated_element": null, "method": "Periodic cells of alternating semiconductor and contact, each with two interfaces and its own orientation of the contact, which takes the strain. The learned potential PET-MAD chose each cell's endings and arrangement. Our DFT code then relaxed all but the semiconductor's middle in r²SCAN (PAW, 480 eV). A barrier joins r²SCAN's Fermi level to the bulk's HSE06 band edges through the electrostatic potential in that middle, with spin–orbit coupling in the valence edge. It and the interface energy are means of the cell's two interfaces. The interface energy is against the bulk semiconductor and the strained contact, whose strain energy is the learned potential's, at the chemical potentials given, which are in the middle of any range that is left free, and against the pure element for any added atoms. That with no reservoir has each cell at the potentials that favour it least, of those that the two crystals allow. A relaxation has settled once its forces are under 0.12 eV/Å and the next step promises under 0.03 eV, or once they are under 0.35 eV/Å and two steps have gained under 0.03 eV.", "check_against_measurements": {"summary": "The calculated electron barriers were compared with 84 published values, for cleanly laid metals and a few silicides on 16 semiconductors, and their difference between two semiconductors under one contact was 0.42 eV off (root mean square), or 0.38 eV without two partly finished cases. Diamond, SiC, GaN and ZnO were then set aside, as their barriers had been 0.6 to 1.2 eV off in separate checks of changing the contact, and on the other eleven it was 0.30 eV off, against 0.58 eV for predicting none, with barriers that were 0.16 eV too low on average, and nearly 0.4 eV on ZnS, ZnTe and CdTe. The difference between two contacts on one III–V crystal was worse than predicting none, and so was that between two nitrides or other such compounds on Si or Ge. On Ge, counting a later comparison, six of the seven contacts that were calculated under 0.35 eV measure 0.49 to 0.60. The ordered alloys, InAs, GaSb, AlSb, AlP, BP, BAs, BeTe, CdSe, the polar faces of CdS, compound contacts on any of these but Si and Ge, hole barriers, interface energies and the effect of changing the face are unchecked.", "properties": {"electron barrier": {"bar": "missed, with an error in a change of 0.42 eV, against a bar of 0.40 and 1.50 for predicting no change, once two partly finished cases are counted", "least_change_taken_as_resolved": "0.45 eV"}}, "failed": {"a barrier's change between two contacts on one III–V crystal": "an error in a change of 0.22 eV, against a bar of 0.40 and 0.17 for predicting no change", "a barrier's change between two nitrides or other such compounds on Si or Ge": "an error in a change of 0.36 eV, against a bar of 0.40 and 0.26 for predicting no change"}}, "notes": ["every interface is clean and at 0 K; the search lets the outer 3 to 4 Å of each crystal mix, which for a reactive metal can take up most or all of the contact, as that may be only 11 Å thick", "the search is short and can miss the lowest arrangement, and the barriers have no image lowering or band bending", "the k-mesh is shifted to leave out the zone's centre, so states at a band's very edge aren't sampled; a negative barrier means that the Fermi level lies in the band, and its size is rough", "VASP supplied the band edges' small steps from the k-mesh to the true extrema, and the spin–orbit shift"], "caution": "Some of these results are doubtful; see the notes after them.", "electron_barrier_eV": 1.24, "hole_barrier_eV": 1.0, "hse06_band_gap_eV": 2.23, "interface_energy_J_per_m2": 0.62, "interface_energy_with_no_reservoir_J_per_m2": 0.62, "values_are": "means over the cells", "cells_without_a_result": 0, "barrier_standard_error_eV": 0.13, "barrier_standard_error_is": "from the difference between a cell's two interfaces", "chemical_potentials_against_the_elements_eV": {"Ga": -0.53, "P": -0.53, "Ir": 0.0}, "cells": [{"contact_face": "(110)", "contact_strains_percent": [0.2, 0.2], "area_angstrom2": 42.0, "formula": "Ga26Ir40P26", "electron_barrier_eV": 1.18, "hole_barrier_eV": 1.05, "interface_energy_J_per_m2": 0.56, "rough_electron_barriers_at_the_semiconductors_upper_and_lower_faces_from_the_field_in_its_middle_eV": [1.3, 1.07], "k_mesh": [4, 4, 1], "largest_force_eV_per_angstrom": 0.062, "relaxation_settled": true, "thickest_mixed_layer_angstrom": 1.7, "contact_atoms": 40, "contact_atoms_over_3.6_angstrom_from_the_semiconductors": 21, "structure_from_the_learned_potential": {"lattice_angstrom": [[3.854, 5.45, 0.0], [-3.854, 5.45, 0.0], [-0.168, -2.508, 38.015]], "species": ["Ir", "Ir", "Ir", "Ir", "Ir", "Ir", "Ga", "Ir", "Ga", "Ir", "Ir", "Ir", "P", "P", "P", "P", "Ga", "Ga", "Ga", "Ga", "P", "P", "Ga", "P", "Ga", "P", "Ga", "P", "Ga", "P", "Ga", "P", "Ga", "P", "Ga", "P", "Ga", "P", "Ga", "P", "Ga", "P", "Ga", "P", "Ga", "P", "Ga", "P", "Ga", "P", "P", "P", "Ga", "Ga", "Ga", "Ga", "P", "P", "P", "P", "Ir", "Ir", "Ga", "Ga", "Ir", "Ir", "Ir", "Ir", "Ir", "Ir", "Ir", "Ir", "Ir", "Ir", "Ir", "Ir", "Ir", "Ir", "Ir", "Ir", "Ir", "Ir", "Ir", "Ir", "Ir", "Ir", "Ir", "Ir", "Ir", "Ir", "Ir", "Ir"], "cartesian_positions_angstrom": [[-1.738, 5.499, -14.916], [-1.759, 2.822, -14.839], [-1.76, 8.209, -14.812], [2.085, 5.502, -14.797], [0.19, 6.915, -13.479], [0.209, 9.652, -13.488], [-0.017, 1.5, -13.433], [0.202, 4.18, -13.42], [-1.747, 5.561, -12.36], [2.152, 5.546, -12.006], [-1.909, 7.998, -11.74], [1.975, 8.331, -11.765], [-0.083, 9.262, -11.245], [0.144, 3.843, -11.157], [1.943, 6.934, -9.862], [-1.914, 6.847, -9.722], [-0.01, 10.975, -9.559], [0.045, 5.542, -9.511], [1.939, 8.204, -7.774], [-1.924, 8.158, -7.725], [-0.016, 9.542, -7.691], [0.027, 4.1, -7.659], [-0.004, 0.004, -5.764], [-1.926, 6.808, -5.788], [0.01, 5.464, -5.748], [1.931, 6.833, -5.823], [1.927, 2.725, -3.854], [0.0, 9.538, -3.854], [-1.927, 2.725, -3.854], [0.0, 4.088, -3.854], [0.0, 0.0, -1.927], [-1.927, 6.812, -1.927], [0.0, 5.45, -1.927], [1.927, 6.812, -1.927], [-1.927, 8.175, 0.0], [0.0, 9.538, 0.0], [-1.927, 2.725, 0.0], [0.0, 4.088, 0.0], [0.0, 0.0, 1.927], [-1.927, 6.812, 1.927], [0.0, 5.45, 1.927], [1.927, 6.812, 1.927], [1.927, 2.725, 3.854], [0.0, 9.538, 3.854], [-1.927, 2.725, 3.854], [0.0, 4.088, 3.854], [-0.004, 0.006, 5.765], [-1.93, 6.817, 5.799], [-0.003, 5.456, 5.765], [1.923, 6.818, 5.8], [-0.005, 4.088, 7.676], [-0.008, 9.536, 7.674], [-1.933, 8.165, 7.752], [1.921, 8.169, 7.753], [-0.007, 5.484, 9.565], [-0.013, 10.932, 9.564], [-1.938, 6.882, 9.781], [1.918, 6.891, 9.786], [-0.009, 3.797, 11.256], [-0.022, 9.246, 11.258], [-1.942, 8.121, 11.767], [1.912, 8.144, 11.771], [-1.914, 5.783, 12.545], [1.94, 5.806, 12.547], [0.026, 4.402, 13.47], [0.015, 9.853, 13.474], [0.005, 1.72, 13.698], [-0.002, 7.17, 13.697], [-1.924, 3.013, 15.033], [1.93, 3.013, 15.041], [-1.924, 5.709, 15.068], [1.932, 5.708, 15.066], [0.003, 1.646, 16.365], [0.001, 7.089, 16.362], [0.002, 9.814, 16.386], [0.004, 4.365, 16.375], [1.927, 5.74, 17.778], [-1.921, 3.014, 17.737], [-1.921, 5.743, 17.78], [1.926, 3.014, 17.746], [-0.002, 7.093, 19.082], [-0.002, 9.82, 19.088], [0.007, 1.652, 19.088], [0.011, 4.369, 19.128], [1.938, 3.012, 20.482], [1.942, 5.736, 20.465], [-1.937, 3.006, 20.401], [-1.934, 5.746, 20.464], [-0.003, 4.379, 21.826], [-0.008, 7.125, 21.794], [0.014, 9.821, 21.832], [0.002, 1.62, 21.81]]}, "structure_relaxed_in_r2scan": {"lattice_angstrom": [[3.854, 5.45, 0.0], [-3.854, 5.45, 0.0], [-0.209, -2.516, 37.919]], "species": ["Ir", "Ir", "Ir", "Ir", "Ir", "Ir", "Ga", "Ir", "Ga", "Ir", "Ir", "Ir", "P", "P", "P", "P", "Ga", "Ga", "Ga", "Ga", "P", "P", "Ga", "P", "Ga", "P", "Ga", "P", "Ga", "P", "Ga", "P", "Ga", "P", "Ga", "P", "Ga", "P", "Ga", "P", "Ga", "P", "Ga", "P", "Ga", "P", "Ga", "P", "Ga", "P", "P", "P", "Ga", "Ga", "Ga", "Ga", "P", "P", "P", "P", "Ir", "Ir", "Ga", "Ga", "Ir", "Ir", "Ir", "Ir", "Ir", "Ir", "Ir", "Ir", "Ir", "Ir", "Ir", "Ir", "Ir", "Ir", "Ir", "Ir", "Ir", "Ir", "Ir", "Ir", "Ir", "Ir", "Ir", "Ir", "Ir", "Ir", "Ir", "Ir"], "cartesian_positions_angstrom": [[-1.699, 5.509, -14.871], [-1.729, 2.826, -14.794], [-1.697, 8.216, -14.79], [2.122, 5.504, -14.783], [0.215, 6.899, -13.436], [0.246, 9.648, -13.482], [0.054, 1.471, -13.482], [0.242, 4.16, -13.416], [-1.684, 5.523, -12.355], [2.193, 5.524, -11.988], [-1.933, 7.959, -11.734], [1.943, 8.292, -11.763], [-0.111, 9.24, -11.264], [0.117, 3.815, -11.154], [1.912, 6.946, -9.83], [-1.944, 6.811, -9.714], [-0.059, 10.968, -9.566], [0.036, 5.53, -9.509], [1.922, 8.22, -7.769], [-1.944, 8.15, -7.734], [-0.042, 9.547, -7.692], [0.015, 4.103, -7.651], [-0.015, 0.005, -5.768], [-1.935, 6.812, -5.79], [0.001, 5.466, -5.747], [1.921, 6.84, -5.82], [1.927, 2.725, -3.854], [0.0, 9.538, -3.854], [-1.927, 2.725, -3.854], [0.0, 4.088, -3.854], [0.0, 0.0, -1.927], [-1.927, 6.812, -1.927], [0.0, 5.45, -1.927], [1.927, 6.812, -1.927], [-1.927, 8.175, 0.0], [0.0, 9.538, 0.0], [-1.927, 2.725, 0.0], [0.0, 4.088, 0.0], [0.0, 0.0, 1.927], [-1.927, 6.812, 1.927], [0.0, 5.45, 1.927], [1.927, 6.812, 1.927], [1.927, 2.725, 3.854], [0.0, 9.538, 3.854], [-1.927, 2.725, 3.854], [0.0, 4.088, 3.854], [-0.002, 0.014, 5.765], [-1.93, 6.833, 5.808], [-0.003, 5.463, 5.768], [1.924, 6.831, 5.805], [-0.006, 4.116, 7.69], [-0.003, 9.566, 7.686], [-1.931, 8.194, 7.764], [1.922, 8.192, 7.76], [-0.006, 5.512, 9.587], [-0.005, 10.965, 9.578], [-1.932, 6.905, 9.784], [1.921, 6.9, 9.773], [-0.015, 3.808, 11.279], [-0.007, 9.26, 11.266], [-1.936, 8.13, 11.796], [1.914, 8.119, 11.778], [-1.926, 5.766, 12.53], [1.936, 5.763, 12.526], [0.015, 4.354, 13.507], [0.007, 9.796, 13.493], [-0.0, 1.651, 13.67], [0.002, 7.1, 13.669], [-1.924, 3.0, 14.992], [1.93, 2.998, 14.988], [-1.923, 5.7, 15.022], [1.927, 5.707, 15.022], [0.003, 1.648, 16.323], [-0.004, 7.085, 16.324], [-0.007, 9.81, 16.369], [0.008, 4.358, 16.36], [1.933, 5.72, 17.728], [-1.925, 3.004, 17.69], [-1.919, 5.724, 17.729], [1.931, 3.0, 17.693], [-0.001, 7.083, 19.034], [-0.001, 9.807, 19.049], [0.008, 1.646, 19.039], [0.009, 4.359, 19.101], [1.93, 3.004, 20.425], [1.943, 5.738, 20.403], [-1.93, 2.994, 20.34], [-1.936, 5.732, 20.399], [-0.005, 4.375, 21.77], [0.002, 7.12, 21.723], [0.005, 9.811, 21.752], [0.011, 1.615, 21.746]]}}, {"contact_face": "(110)", "contact_strains_percent": [0.2, 0.2], "area_angstrom2": 63.0, "formula": "Ga39Ir60P39", "electron_barrier_eV": 1.29, "hole_barrier_eV": 0.94, "interface_energy_J_per_m2": 0.69, "rough_electron_barriers_at_the_semiconductors_upper_and_lower_faces_from_the_field_in_its_middle_eV": [1.07, 1.52], "k_mesh": [4, 4, 1], "largest_force_eV_per_angstrom": 0.08, "relaxation_settled": true, "thickest_mixed_layer_angstrom": 2.2, "contact_atoms": 60, "contact_atoms_over_3.6_angstrom_from_the_semiconductors": 32, "structure_from_the_learned_potential": {"lattice_angstrom": [[3.854, 5.45, 0.0], [-7.707, 5.45, 0.0], [3.05, 0.876, 38.533]], "species": ["Ir", "Ir", "Ir", "Ir", "Ir", "Ir", "Ir", "Ir", "Ir", "Ir", "Ir", "Ir", "Ga", "Ir", "Ir", "Ga", "Ir", "Ir", "P", "Ga", "Ir", "P", "P", "P", "P", "Ga", "P", "Ga", "Ga", "Ga", "Ga", "Ga", "P", "P", "P", "Ga", "P", "Ga", "P", "Ga", "P", "Ga", "P", "Ga", "P", "Ga", "P", "Ga", "P", "Ga", "P", "Ga", "P", "Ga", "P", "Ga", "P", "Ga", "P", "Ga", "P", "Ga", "P", "Ga", "P", "Ga", "P", "Ga", "P", "Ga", "P", "Ga", "P", "Ga", "P", "Ga", "P", "P", "P", "P", "Ga", "Ga", "Ga", "Ga", "P", "Ga", "Ga", "P", "P", "Ga", "Ir", "P", "Ir", "P", "Ga", "P", "Ir", "Ir", "Ir", "Ir", "Ir", "Ga", "Ir", "Ir", "Ir", "Ir", "Ir", "Ir", "Ir", "Ir", "Ir", "Ir", "Ir", "Ir", "Ir", "Ir", "Ir", "Ir", "Ir", "Ir", "Ir", "Ir", "Ir", "Ir", "Ir", "Ir", "Ir", "Ir", "Ir", "Ir", "Ir", "Ir", "Ir", "Ir", "Ir", "Ir", "Ir", "Ir"], "cartesian_positions_angstrom": [[-0.383, 2.903, -15.687], [-1.633, 6.53, -15.693], [0.88, 7.43, -15.64], [-2.974, 10.189, -15.707], [-4.195, 5.633, -15.706], [2.186, 3.821, -15.658], [-6.143, 7.006, -14.34], [-1.031, 8.792, -14.304], [-3.58, 7.914, -14.306], [0.229, 5.18, -14.268], [2.798, 6.138, -14.278], [-2.31, 4.134, -14.288], [-1.7, 6.276, -13.077], [-4.184, 5.584, -13.055], [-2.884, 10.278, -13.051], [-0.274, 2.874, -12.968], [2.124, 3.824, -12.868], [-2.452, 2.301, -12.118], [0.81, 5.521, -12.034], [-5.549, 7.103, -11.691], [-1.984, 8.173, -11.641], [-3.919, 3.971, -11.432], [-3.919, 9.411, -11.27], [1.932, 7.032, -9.871], [-1.946, 6.878, -9.719], [0.038, 5.616, -9.674], [-5.782, 6.66, -9.459], [-3.785, 5.375, -9.51], [3.726, 5.514, -9.497], [-1.891, 2.773, -7.795], [-1.939, 8.157, -7.723], [-5.789, 8.202, -7.678], [0.027, 4.141, -7.792], [-3.875, 9.538, -7.637], [-3.846, 4.037, -7.614], [-3.851, 5.459, -5.755], [-1.926, 6.809, -5.779], [-7.716, 5.463, -5.747], [-5.789, 6.814, -5.765], [0.015, 5.457, -5.809], [-1.911, 1.388, -5.836], [-1.927, 8.175, -3.854], [-3.854, 4.088, -3.854], [-5.781, 8.175, -3.854], [-3.854, 9.538, -3.854], [-1.927, 2.725, -3.854], [0.0, 4.088, -3.854], [-3.854, 5.45, -1.927], [-1.927, 6.812, -1.927], [-7.708, 5.45, -1.927], [-5.781, 6.812, -1.927], [0.0, 5.45, -1.927], [-1.927, 1.362, -1.927], [-1.927, 8.175, 0.0], [-3.854, 4.088, 0.0], [-5.781, 8.175, 0.0], [-3.854, 9.538, 0.0], [-1.927, 2.725, 0.0], [0.0, 4.088, 0.0], [-3.854, 5.45, 1.927], [-1.927, 6.812, 1.927], [-7.708, 5.45, 1.927], [-5.781, 6.812, 1.927], [0.0, 5.45, 1.927], [-1.927, 1.362, 1.927], [-1.927, 8.175, 3.854], [-3.854, 4.088, 3.854], [-5.781, 8.175, 3.854], [-3.854, 9.538, 3.854], [-1.927, 2.725, 3.854], [0.0, 4.088, 3.854], [-3.848, 5.461, 5.746], [-1.927, 6.807, 5.744], [-7.724, 5.454, 5.795], [-5.775, 6.805, 5.806], [-0.0, 5.431, 5.776], [-1.946, 1.359, 5.808], [-3.858, 4.091, 7.663], [-0.004, 4.011, 7.673], [-3.848, 9.591, 7.768], [-1.943, 8.221, 7.61], [-5.732, 8.166, 7.742], [-1.95, 2.682, 7.778], [-3.944, 5.542, 9.482], [-1.954, 6.785, 9.442], [-0.054, 5.401, 9.532], [-3.884, 10.967, 9.711], [1.822, 6.805, 9.763], [-5.94, 7.098, 9.902], [-1.675, 8.195, 11.23], [-5.4, 5.248, 11.385], [-0.148, 4.187, 11.548], [1.782, 2.994, 11.776], [-3.99, 9.734, 11.921], [1.331, 7.4, 12.056], [-3.383, 5.658, 12.408], [-1.787, 4.173, 13.133], [-3.229, 7.862, 13.202], [-0.542, 8.776, 13.293], [0.803, 5.163, 13.356], [3.336, 6.014, 13.385], [-5.771, 6.819, 13.564], [-1.172, 6.519, 14.682], [-2.455, 1.97, 14.708], [-5.055, 9.236, 14.738], [-3.733, 5.576, 14.718], [0.098, 2.882, 14.733], [-2.471, 10.078, 14.748], [-0.539, 8.768, 16.037], [-3.121, 7.828, 16.052], [-1.815, 4.24, 16.059], [0.727, 5.163, 16.075], [-0.521, 0.616, 16.083], [-5.656, 6.959, 16.122], [0.097, 2.867, 17.429], [-3.744, 5.586, 17.448], [1.386, 7.408, 17.446], [-5.042, 9.229, 17.438], [-2.46, 10.124, 17.433], [-1.185, 6.512, 17.415], [3.319, 6.039, 18.781], [-0.54, 8.774, 18.786], [0.742, 5.138, 18.8], [-5.678, 6.952, 18.838], [-3.105, 7.862, 18.789], [-1.832, 4.235, 18.791], [-5.035, 9.225, 20.125], [-1.18, 6.493, 20.109], [0.095, 2.872, 20.146], [-2.472, 10.137, 20.134], [-3.754, 5.593, 20.145], [1.39, 7.408, 20.116], [-5.67, 6.97, 21.519], [-1.843, 4.238, 21.505], [3.323, 6.041, 21.514], [-3.086, 7.874, 21.498], [-0.541, 8.765, 21.511], [0.738, 5.13, 21.517]]}, "structure_relaxed_in_r2scan": {"lattice_angstrom": [[3.854, 5.45, 0.0], [-7.707, 5.45, 0.0], [3.058, 0.879, 38.521]], "species": ["Ir", "Ir", "Ir", "Ir", "Ir", "Ir", "Ir", "Ir", "Ir", "Ir", "Ir", "Ir", "Ga", "Ir", "Ir", "Ga", "Ir", "Ir", "P", "Ga", "Ir", "P", "P", "P", "P", "Ga", "P", "Ga", "Ga", "Ga", "Ga", "Ga", "P", "P", "P", "Ga", "P", "Ga", "P", "Ga", "P", "Ga", "P", "Ga", "P", "Ga", "P", "Ga", "P", "Ga", "P", "Ga", "P", "Ga", "P", "Ga", "P", "Ga", "P", "Ga", "P", "Ga", "P", "Ga", "P", "Ga", "P", "Ga", "P", "Ga", "P", "Ga", "P", "Ga", "P", "Ga", "P", "P", "P", "P", "Ga", "Ga", "Ga", "Ga", "P", "Ga", "Ga", "P", "P", "Ga", "Ir", "P", "Ir", "P", "Ga", "P", "Ir", "Ir", "Ir", "Ir", "Ir", "Ga", "Ir", "Ir", "Ir", "Ir", "Ir", "Ir", "Ir", "Ir", "Ir", "Ir", "Ir", "Ir", "Ir", "Ir", "Ir", "Ir", "Ir", "Ir", "Ir", "Ir", "Ir", "Ir", "Ir", "Ir", "Ir", "Ir", "Ir", "Ir", "Ir", "Ir", "Ir", "Ir", "Ir", "Ir", "Ir", "Ir"], "cartesian_positions_angstrom": [[-0.389, 2.902, -15.692], [-1.629, 6.513, -15.707], [0.891, 7.418, -15.68], [-2.972, 10.175, -15.691], [-4.204, 5.614, -15.705], [2.182, 3.804, -15.664], [-6.137, 7.004, -14.343], [-1.043, 8.786, -14.293], [-3.592, 7.915, -14.336], [0.214, 5.184, -14.244], [2.81, 6.126, -14.306], [-2.334, 4.145, -14.306], [-1.744, 6.337, -13.12], [-4.179, 5.567, -13.046], [-2.893, 10.253, -13.059], [-0.302, 2.862, -13.042], [2.169, 3.848, -12.893], [-2.496, 2.289, -12.151], [0.797, 5.495, -12.038], [-5.586, 7.097, -11.725], [-1.96, 8.188, -11.591], [-3.913, 3.992, -11.417], [-3.903, 9.416, -11.252], [1.918, 7.038, -9.894], [-1.94, 6.863, -9.697], [0.048, 5.598, -9.675], [-5.781, 6.661, -9.477], [-3.783, 5.376, -9.494], [3.719, 5.531, -9.494], [-1.903, 2.768, -7.801], [-1.941, 8.158, -7.723], [-5.796, 8.192, -7.685], [0.019, 4.127, -7.783], [-3.884, 9.537, -7.644], [-3.852, 4.042, -7.601], [-3.854, 5.461, -5.747], [-1.93, 6.812, -5.777], [-7.718, 5.459, -5.751], [-5.789, 6.813, -5.768], [0.01, 5.455, -5.811], [-1.914, 1.385, -5.836], [-1.927, 8.175, -3.854], [-3.854, 4.088, -3.854], [-5.781, 8.175, -3.854], [-3.854, 9.538, -3.854], [-1.927, 2.725, -3.854], [0.0, 4.088, -3.854], [-3.854, 5.45, -1.927], [-1.927, 6.812, -1.927], [-7.708, 5.45, -1.927], [-5.781, 6.812, -1.927], [0.0, 5.45, -1.927], [-1.927, 1.362, -1.927], [-1.927, 8.175, 0.0], [-3.854, 4.088, 0.0], [-5.781, 8.175, 0.0], [-3.854, 9.538, 0.0], [-1.927, 2.725, 0.0], [0.0, 4.088, 0.0], [-3.854, 5.45, 1.927], [-1.927, 6.812, 1.927], [-7.708, 5.45, 1.927], [-5.781, 6.812, 1.927], [0.0, 5.45, 1.927], [-1.927, 1.362, 1.927], [-1.927, 8.175, 3.854], [-3.854, 4.088, 3.854], [-5.781, 8.175, 3.854], [-3.854, 9.538, 3.854], [-1.927, 2.725, 3.854], [0.0, 4.088, 3.854], [-3.849, 5.461, 5.747], [-1.925, 6.816, 5.755], [-7.725, 5.456, 5.793], [-5.777, 6.811, 5.807], [-0.002, 5.435, 5.775], [-1.945, 1.366, 5.808], [-3.85, 4.1, 7.666], [-0.005, 4.019, 7.668], [-3.857, 9.595, 7.764], [-1.943, 8.238, 7.616], [-5.739, 8.161, 7.75], [-1.945, 2.684, 7.782], [-3.956, 5.583, 9.468], [-1.952, 6.811, 9.461], [-0.056, 5.415, 9.518], [-3.891, 10.969, 9.728], [1.815, 6.809, 9.764], [-5.957, 7.104, 9.912], [-1.667, 8.204, 11.263], [-5.352, 5.246, 11.392], [-0.145, 4.228, 11.549], [1.761, 3.003, 11.786], [-4.024, 9.72, 11.918], [1.356, 7.39, 12.087], [-3.384, 5.647, 12.453], [-1.777, 4.192, 13.148], [-3.239, 7.869, 13.212], [-0.555, 8.804, 13.331], [0.797, 5.162, 13.383], [3.349, 6.002, 13.379], [-5.783, 6.834, 13.593], [-1.174, 6.528, 14.711], [-2.438, 1.976, 14.717], [-5.054, 9.254, 14.756], [-3.741, 5.587, 14.742], [0.096, 2.892, 14.721], [-2.474, 10.063, 14.758], [-0.538, 8.782, 16.043], [-3.11, 7.837, 16.071], [-1.813, 4.237, 16.082], [0.736, 5.161, 16.066], [-0.529, 0.606, 16.093], [-5.652, 6.956, 16.136], [0.103, 2.872, 17.436], [-3.734, 5.587, 17.464], [1.389, 7.406, 17.455], [-5.034, 9.226, 17.446], [-2.455, 10.127, 17.434], [-1.176, 6.511, 17.431], [3.329, 6.036, 18.776], [-0.53, 8.77, 18.793], [0.748, 5.137, 18.812], [-5.673, 6.95, 18.836], [-3.11, 7.865, 18.791], [-1.82, 4.242, 18.788], [-5.025, 9.23, 20.105], [-1.173, 6.487, 20.1], [0.099, 2.867, 20.138], [-2.467, 10.143, 20.118], [-3.746, 5.591, 20.145], [1.391, 7.412, 20.108], [-5.663, 6.959, 21.501], [-1.826, 4.225, 21.498], [3.332, 6.039, 21.489], [-3.086, 7.869, 21.477], [-0.542, 8.771, 21.497], [0.74, 5.126, 21.502]]}}], "notes_on_the_results": {"notes": ["in all of its cells the two crystals have mixed, so the interface isn't abrupt: the barrier there is that of the mixed layer found, and not of the contact's own crystal and face, and the interface energy includes the heat of that reaction, as far as this thin cell and short search let it go"]}, "run_times": ["structure search with the learned potential PET-MAD, 6 runs (92 to 187 atoms): 616 to 1,249 s each on 16 vCPUs (AMD EPYC).", "r²SCAN relaxation in our DFT code, 2 runs (92 to 138 atoms): 143 to 289 s each on 16 vCPUs (Intel Xeon).", "r²SCAN single point in our DFT code (92 atoms): 178 s on 16 vCPUs (AMD EPYC).", "r²SCAN single point in our DFT code (138 atoms): 498 s on 16 vCPUs (Intel Xeon)."]}